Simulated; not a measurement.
{"series": "Responses to fields and strains: ZrO2 with 1 Ca on cation sites and 1 anion vacancy, in a cell of 32 formula units, as a (111) film", "what_changes": "the strain", "about": "These values are gathered from the members' own records, and the series may have further members that aren't given here. A pair of members is compared in the methods that have both. The methods disagree on it if two put it in opposite orders, each by more than any stated margin, and it's otherwise too close to tell if one is within that margin. Signs are counted likewise. A percentage is null where the mean size is within the margin. Agreement between methods doesn't show that they're right.", "quantities": [{"quantity": "the polar phase's static permittivity normal to the film", "methods_and_checks": ["DFT, for one domain at 0 K, from structures that the learned potential PET-MAD proposed. Each functional has its own relaxations. Against measurements, the static permittivity of stress-free cells in r²SCAN+rVV10 had errors of −31 to +145% (8 values) in HfO2 and its alloys and −11 to +27% (6 values) in ZrO2 and its alloys."], "members": [{"member": "-3%", "r²SCAN+rVV10": 27.1, "r²SCAN": 28.3, "PBEsol": 28.8, "LDA": 27.3}, {"member": "-2%", "r²SCAN+rVV10": 26.0, "r²SCAN": 26.9, "PBEsol": 27.4, "LDA": 25.6}, {"member": "-1%", "r²SCAN+rVV10": 25.6, "r²SCAN": 26.5, "PBEsol": 26.9, "LDA": 25.2}, {"member": "0%", "r²SCAN+rVV10": 25.6, "r²SCAN": 26.4, "PBEsol": 26.9, "LDA": 25.2}, {"member": "1%", "r²SCAN+rVV10": 26.1, "r²SCAN": 26.9, "PBEsol": 27.4, "LDA": 25.9}, {"member": "2%", "r²SCAN+rVV10": 28.1, "r²SCAN": 28.5, "PBEsol": 29.1, "LDA": 29.6}, {"member": "3%", "note": "In r²SCAN the polar cell lies 28% of the way from the pure phase to the tetragonal phase, so its piezoelectric constants can be far from an undistorted one's.", "r²SCAN+rVV10": 32.5, "r²SCAN": 34.7, "PBEsol": 34.4, "LDA": 32.6}], "agreement": {"margin": 0.3, "all methods": {"on_each_member's_sign": {"agree": 7, "disagree": 0}, "on_each_pair's_order": {"agree": 18, "disagree": 0, "too_close_to_tell": 3}}, "r²SCAN against r²SCAN+rVV10": {"on_each_member's_sign": {"agree": 7, "disagree": 0}, "on_each_pair's_order": {"agree": 18, "disagree": 0, "too_close_to_tell": 3}, "mean_difference": 1.03, "mean_absolute_difference_as_percent_of_the_mean_size": 3.8, "mean_absolute_difference_in_changes_between_members_as_percent_of_their_mean_size": 23.5}, "PBEsol against r²SCAN+rVV10": {"on_each_member's_sign": {"agree": 7, "disagree": 0}, "on_each_pair's_order": {"agree": 18, "disagree": 0, "too_close_to_tell": 3}, "mean_difference": 1.41, "mean_absolute_difference_as_percent_of_the_mean_size": 5.2, "mean_absolute_difference_in_changes_between_members_as_percent_of_their_mean_size": 13.4}, "LDA against r²SCAN+rVV10": {"on_each_member's_sign": {"agree": 7, "disagree": 0}, "on_each_pair's_order": {"agree": 19, "disagree": 0, "too_close_to_tell": 2}, "mean_difference": 0.0571, "mean_absolute_difference_as_percent_of_the_mean_size": 1.7, "mean_absolute_difference_in_changes_between_members_as_percent_of_their_mean_size": 27.6}}}, {"quantity": "the polar phase's e33, in C/m²", "methods_and_checks": ["DFT, for one domain at 0 K, from structures that the learned potential PET-MAD proposed. Each functional has its own relaxations. Signs are for an axis along the polarisation, as counted from the fluorite structure. This quantity wasn't checked against measurements in HfO2 or ZrO2."], "members": [{"member": "-3%", "r²SCAN+rVV10": -2.86, "r²SCAN": -2.45, "PBEsol": -2.71, "LDA": -3.49}, {"member": "-2%", "r²SCAN+rVV10": -2.13, "r²SCAN": -1.81, "PBEsol": -1.98, "LDA": -2.41}, {"member": "-1%", "r²SCAN+rVV10": -1.74, "r²SCAN": -1.48, "PBEsol": -1.61, "LDA": -1.92}, {"member": "0%", "r²SCAN+rVV10": -1.49, "r²SCAN": -1.29, "PBEsol": -1.38, "LDA": -1.62}, {"member": "1%", "r²SCAN+rVV10": -1.35, "r²SCAN": -1.19, "PBEsol": -1.24, "LDA": -1.42}, {"member": "2%", "r²SCAN+rVV10": -1.26, "r²SCAN": -1.19, "PBEsol": -1.18, "LDA": -1.18}, {"member": "3%", "note": "In r²SCAN the polar cell lies 28% of the way from the pure phase to the tetragonal phase, so its piezoelectric constants can be far from an undistorted one's.", "r²SCAN+rVV10": -1.31, "r²SCAN": -1.49, "PBEsol": -1.28, "LDA": -1.22}], "agreement": {"margin": 0.015, "all methods": {"on_each_member's_sign": {"agree": 7, "disagree": 0}, "on_each_pair's_order": {"agree": 17, "disagree": 2, "too_close_to_tell": 2}}, "r²SCAN against r²SCAN+rVV10": {"on_each_member's_sign": {"agree": 7, "disagree": 0}, "on_each_pair's_order": {"agree": 17, "disagree": 2, "too_close_to_tell": 2}, "mean_difference": 0.177, "mean_absolute_difference_as_percent_of_the_mean_size": 13.2, "mean_absolute_difference_in_changes_between_members_as_percent_of_their_mean_size": 34.7}, "PBEsol against r²SCAN+rVV10": {"on_each_member's_sign": {"agree": 7, "disagree": 0}, "on_each_pair's_order": {"agree": 20, "disagree": 1}, "mean_difference": 0.109, "mean_absolute_difference_as_percent_of_the_mean_size": 6.3, "mean_absolute_difference_in_changes_between_members_as_percent_of_their_mean_size": 7.6}, "LDA against r²SCAN+rVV10": {"on_each_member's_sign": {"agree": 7, "disagree": 0}, "on_each_pair's_order": {"agree": 21, "disagree": 0}, "mean_difference": -0.16, "mean_absolute_difference_as_percent_of_the_mean_size": 12.0, "mean_absolute_difference_in_changes_between_members_as_percent_of_their_mean_size": 43.8}}}, {"quantity": "the polar phase's d33 with its plane clamped, in pm/V", "methods_and_checks": ["DFT, for one domain at 0 K, from structures that the learned potential PET-MAD proposed. Each functional has its own relaxations. Signs are for an axis along the polarisation, as counted from the fluorite structure. This quantity wasn't checked against measurements in HfO2 or ZrO2."], "members": [{"member": "-3%", "r²SCAN+rVV10": -6.57, "r²SCAN": -7.33, "PBEsol": -6.86, "LDA": -7.18}, {"member": "-2%", "r²SCAN+rVV10": -4.39, "r²SCAN": -4.68, "PBEsol": -4.31, "LDA": -4.04}, {"member": "-1%", "r²SCAN+rVV10": -3.23, "r²SCAN": -3.45, "PBEsol": -3.09, "LDA": -2.75}, {"member": "0%", "r²SCAN+rVV10": -2.34, "r²SCAN": -2.57, "PBEsol": -2.18, "LDA": -1.76}, {"member": "1%", "r²SCAN+rVV10": -1.35, "r²SCAN": -1.62, "PBEsol": -1.17, "LDA": -0.51}, {"member": "2%", "r²SCAN+rVV10": 1.02, "r²SCAN": 0.41, "PBEsol": 1.06, "LDA": 4.5}, {"member": "3%", "note": "In r²SCAN the polar cell lies 28% of the way from the pure phase to the tetragonal phase, so its piezoelectric constants can be far from an undistorted one's.", "r²SCAN+rVV10": 5.53, "r²SCAN": 6.99, "PBEsol": 6.68, "LDA": 6.78}], "agreement": {"margin": 0.05, "all methods": {"on_each_member's_sign": {"agree": 7, "disagree": 0}, "on_each_pair's_order": {"agree": 21, "disagree": 0}}, "r²SCAN against r²SCAN+rVV10": {"on_each_member's_sign": {"agree": 7, "disagree": 0}, "on_each_pair's_order": {"agree": 21, "disagree": 0}, "mean_difference": -0.131, "mean_absolute_difference_as_percent_of_the_mean_size": 15.7, "mean_absolute_difference_in_changes_between_members_as_percent_of_their_mean_size": 15.3}, "PBEsol against r²SCAN+rVV10": {"on_each_member's_sign": {"agree": 7, "disagree": 0}, "on_each_pair's_order": {"agree": 21, "disagree": 0}, "mean_difference": 0.209, "mean_absolute_difference_as_percent_of_the_mean_size": 8.4, "mean_absolute_difference_in_changes_between_members_as_percent_of_their_mean_size": 9.6}, "LDA against r²SCAN+rVV10": {"on_each_member's_sign": {"agree": 7, "disagree": 0}, "on_each_pair's_order": {"agree": 21, "disagree": 0}, "mean_difference": 0.91, "mean_absolute_difference_as_percent_of_the_mean_size": 31.1, "mean_absolute_difference_in_changes_between_members_as_percent_of_their_mean_size": 29.4}}}, {"quantity": "the tetragonal phase's static permittivity normal to the film, with its fourfold axis at about 55° to the film's normal", "methods_and_checks": ["DFT, for one domain at 0 K, from structures that the learned potential PET-MAD proposed. Each functional has its own relaxations. Against measurements, the static permittivity of stress-free cells in r²SCAN+rVV10 had errors of −31 to +145% (8 values) in HfO2 and its alloys and −11 to +27% (6 values) in ZrO2 and its alloys."], "members": [{"member": "-3%", "note": "In r²SCAN+rVV10 and PBEsol the tetragonal cell has distorted with the cell's own period, and only 33% of the Hf and Zr that could have eight bonds keep them. That can halve its permittivity. The other methods are in a less distorted form.", "r²SCAN+rVV10": 35.0, "PBEsol": 46.1, "LDA": 36.3}, {"member": "-2%", "note": "In r²SCAN the tetragonal cell has distorted with the cell's own period, and only 7% of the Hf and Zr that could have eight bonds keep them. That can halve its permittivity. The other methods are in a less distorted form.", "r²SCAN+rVV10": 58.3, "r²SCAN": 17.7, "PBEsol": 62.6, "LDA": 47.2}, {"member": "-1%", "r²SCAN+rVV10": 57.6, "r²SCAN": 73.3, "PBEsol": 61.3, "LDA": 43.6}, {"member": "0%", "r²SCAN+rVV10": 45.6, "r²SCAN": 52.1, "PBEsol": 48.1, "LDA": 38.0}, {"member": "1%", "r²SCAN+rVV10": 36.3, "r²SCAN": 38.7, "PBEsol": 38.2, "LDA": 33.2}, {"member": "2%", "note": "In every method the tetragonal cell has distorted with the cell's own period, and only 52 to 66% of the Hf and Zr that could have eight bonds keep them. That can halve its permittivity.", "r²SCAN+rVV10": 29.8, "r²SCAN": 30.6, "PBEsol": 30.9, "LDA": 29.2}, {"member": "3%", "note": "In every method the tetragonal cell has distorted with the cell's own period, and only 22 to 29% of the Hf and Zr that could have eight bonds keep them. That can halve its permittivity. The tetragonal phase's ions don't respond linearly to fields of ±1 MV/cm in r²SCAN+rVV10, so its linear values may hold only for much smaller ones.", "r²SCAN+rVV10": 29.2, "PBEsol": 29.9, "LDA": 25.9}], "agreement": {"margin": 0.4, "all methods": {"on_each_member's_sign": {"agree": 7, "disagree": 0}, "on_each_pair's_order": {"agree": 16, "disagree": 5}}, "PBEsol against r²SCAN+rVV10": {"on_each_member's_sign": {"agree": 7, "disagree": 0}, "on_each_pair's_order": {"agree": 20, "disagree": 1}, "mean_difference": 3.61, "mean_absolute_difference_as_percent_of_the_mean_size": 8.7, "mean_absolute_difference_in_changes_between_members_as_percent_of_their_mean_size": 25.7}, "LDA against r²SCAN+rVV10": {"on_each_member's_sign": {"agree": 7, "disagree": 0}, "on_each_pair's_order": {"agree": 20, "disagree": 1}, "mean_difference": -5.49, "mean_absolute_difference_as_percent_of_the_mean_size": 14.1, "mean_absolute_difference_in_changes_between_members_as_percent_of_their_mean_size": 46.5}, "r²SCAN against r²SCAN+rVV10": {"on_each_member's_sign": {"agree": 5, "disagree": 0}, "on_each_pair's_order": {"agree": 6, "disagree": 4}, "mean_difference": -3.04, "mean_absolute_difference_as_percent_of_the_mean_size": 29.0, "mean_absolute_difference_in_changes_between_members_as_percent_of_their_mean_size": 151.1}}}, {"quantity": "the monoclinic phase's static permittivity normal to the film, with its long axis (when stress-free) at about 55° to the film's normal, its twofold axis at about 55° to the film's normal and the normal within its obtuse angle", "methods_and_checks": ["DFT, for one domain at 0 K, from structures that the learned potential PET-MAD proposed. Each functional has its own relaxations. Against measurements, the static permittivity of stress-free cells in r²SCAN+rVV10 had errors of −31 to +145% (8 values) in HfO2 and its alloys and −11 to +27% (6 values) in ZrO2 and its alloys."], "members": [{"member": "1%", "r²SCAN+rVV10": 22.6, "r²SCAN": 23.0, "PBEsol": 23.2, "LDA": 21.7}, {"member": "2%", "r²SCAN+rVV10": 22.0, "r²SCAN": 22.4, "PBEsol": 22.7, "LDA": 21.2}, {"member": "3%", "r²SCAN+rVV10": 21.6, "r²SCAN": 22.0, "PBEsol": 22.4, "LDA": 21.0}], "agreement": {"margin": 0.2, "all methods": {"on_each_member's_sign": {"agree": 3, "disagree": 0}, "on_each_pair's_order": {"agree": 2, "disagree": 0, "too_close_to_tell": 1}}, "r²SCAN against r²SCAN+rVV10": {"on_each_member's_sign": {"agree": 3, "disagree": 0}, "on_each_pair's_order": {"agree": 3, "disagree": 0}, "mean_difference": 0.4, "mean_absolute_difference_as_percent_of_the_mean_size": 1.8, "mean_absolute_difference_in_changes_between_members_as_percent_of_their_mean_size": 0.0}, "PBEsol against r²SCAN+rVV10": {"on_each_member's_sign": {"agree": 3, "disagree": 0}, "on_each_pair's_order": {"agree": 3, "disagree": 0}, "mean_difference": 0.7, "mean_absolute_difference_as_percent_of_the_mean_size": 3.2, "mean_absolute_difference_in_changes_between_members_as_percent_of_their_mean_size": 20.0}, "LDA against r²SCAN+rVV10": {"on_each_member's_sign": {"agree": 3, "disagree": 0}, "on_each_pair's_order": {"agree": 2, "disagree": 0, "too_close_to_tell": 1}, "mean_difference": -0.767, "mean_absolute_difference_as_percent_of_the_mean_size": 3.5, "mean_absolute_difference_in_changes_between_members_as_percent_of_their_mean_size": 30.0}}}]}